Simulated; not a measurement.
{"formula": "CaPt4Sb2", "space_group": "P4_2/mnm", "property": "relaxed structure and formation energy", "method": {"name": "r²SCAN", "program": "our DFT code", "known_error": "On compounds other than oxides and halides in our tests, it missed measured formation enthalpies by 0.06 eV per atom and volumes by 1.6% on average. Its competing phases and elements may have used any of our builds. Put on one zero, their energies agreed within 0.13 meV per atom in nine of ten, but about one magnetic run in fifty ended in another state."}, "notes": ["A learned potential took the relaxation's first steps, and DFT finished it. No distortion of lower symmetry was looked for, except any that an order of spins or orbitals brings, so the crystal may be unstable against one.", "The values with spin–orbit coupling rest on a further run, with no atom moved. All the others leave it out. In our tests on six compounds, our DFT code and VASP differed by 0.01 eV per atom on average in the coupling's effect on the formation energy.", "The hull is built from a list of measured and predicted phases of these elements, in the same method. Most of those were relaxed by a learned potential and then loosely by DFT, which in a few left the potential's cell as it was.", "In our tests the cohesive energies of 22 transition metals missed by 0.4 eV per atom on average, and a compound carries its elements' errors in proportion.", "The states at the Fermi level are averaged over about 0.1 eV.", "The formation energy is relative to fcc Ca, fcc Pt and rhombohedral Sb.", "Our list of phases has no other structure of this formula, so none was compared."], "structure": {"cell": {"a": 8.133, "c": 4.155}, "sites": [["Ca", "2a", 0, 0, 0], ["Pt", "8i", 0.1635, 0.5822, 0], ["Sb", "4f", 0.2787, 0.2787, 0]], "relaxed_in": "r²SCAN", "before_relaxation": {"source": "a guess, made by putting other elements into a known structure and scaling its cell", "space_group": "P4_2/mnm", "cell": {"a": 8.164, "c": 4.241}, "sites": [["Ca", "2a", 0, 0, 0], ["Pt", "8i", 0.1569, 0.5868, 0], ["Sb", "4f", 0.279, 0.279, 0]]}}, "values": {"formation_energy_eV_per_atom": -0.569, "energy_above_hull_meV_per_atom": 130, "cohesive_energy_eV_per_atom": 4.84, "band_gap_eV": 0.0, "states_at_fermi_level_per_eV_per_atom": 0.42, "unenhanced_sommerfeld_coefficient_mJ_per_K2_per_mol_of_atoms": 1.0, "density_g_per_cm3": 12.86, "volume_Å3_per_atom": 19.63, "magnetic_order": "none", "formation_energy_with_spin_orbit_eV_per_atom": -0.527, "band_gap_with_spin_orbit_eV": 0.0, "states_at_fermi_level_with_spin_orbit_per_eV_per_atom": 0.43, "dimensions_of_bonding": 3, "is_polar": false, "nearest_neighbours_Å": {"Pt–Sb": 2.64, "Ca–Sb": 3.21}, "neighbours": {"Ca": "6 Sb (2 at 3.21 and 4 at 3.29 Å) and 12 Pt (8 at 3.50 and 4 at 3.65 Å)", "Pt": "3 Sb (1 at 2.64 and 2 at 2.66 Å), 6 Pt (1 at 2.92, 4 at 2.96 and 1 at 2.98 Å) and 3 Ca (2 at 3.50 and 1 at 3.65 Å)", "Sb": "6 Pt (2 at 2.64 and 4 at 2.66 Å) and 3 Ca (1 at 3.21 and 2 at 3.29 Å)"}, "lowest_mixture_of_other_formulas": [{"formula": "CaPt3", "space_group": "R-3m", "share_of_atoms": 0.571, "formation_energy_eV_per_atom": -0.824, "structure_is_by_analogy": true}, {"formula": "PtSb2", "space_group": "Pa-3", "share_of_atoms": 0.429, "formation_energy_eV_per_atom": -0.53, "structure_is_from": "the Materials Project"}], "energy_above_that_mixture_meV_per_atom": 130}, "notes_on_the_results": {"notes": ["No lower state came from starting with parallel spins."]}, "run_times": {"relaxation_and_ground_state": ["The learned potential PET-MAD, first guess at the structure, which DFT may not use (14 atoms): 25 s on 4 vCPUs (Intel Xeon).", "Our DFT code, r²SCAN single point, 5 runs (14 atoms): from 18 s (108 k-points, light settings) to 44 s (350 k-points) on 4 vCPUs (Intel Xeon), summing to 2.7 min.", "Our DFT code, r²SCAN relaxation (14 atoms, 160 k-points, 6 steps): 9 s on 16 vCPUs (AMD EPYC).", "Our DFT code, r²SCAN single point with band energies (14 atoms, 160 k-points, bands at 103 k-points): 12 s on 16 vCPUs (AMD EPYC).", "Our DFT code, r²SCAN single point with density of states (14 atoms, 64 k-points, 512-point k-mesh for the density of states): 49 s on 4 vCPUs (Intel Xeon).", "Our DFT code, r²SCAN+SOC single point with density of states (14 atoms, 64 k-points, 512-point k-mesh for the density of states): 21 s on 16 vCPUs (AMD EPYC).", "Together these used 27 vCPU-minutes."]}}